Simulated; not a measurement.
{"material": "amorphous Si₇₂Al₂₃Ge₅ oxide", "family": "silicate glasses and oxynitrides", "design": {"base": "Si", "second": "Ge", "second_percent": 5, "third": "Al", "third_percent": 23, "fourth": null, "fourth_percent": 0, "nitrogen": 0}, "nominal_atomic_percent": {"Al": 7.97, "Ge": 1.73, "O": 65.34, "Si": 24.96}, "method": "One cell of this glass, which learned potentials quenched from the melt and DFT then relaxed. One cell's values scatter about the glass's. Springs kept the hot anions from pairing. So fast a quench leaves more disorder than a real glass has, and the composition may really crystallise or unmix. VASP then calculated the cells in r²SCAN+rVV10 at one k-point, without spin. A cell counts as relaxed if no force is over 0.15 eV/Å. A learned potential proposes how the ions follow a strain or a field, and directions in which it slides are pinned. That can leave one cell's modulus a fifth too high. The moduli are Voigt's averages, an upper bound. Neighbours are counted within 1.32 times the cation's usual distance to its three nearest anions, and their means are over the cations. The mean bond length averages each kind of bond's median. The formation energy is from the elements' crystals and molecules, whose runs had their own cutoff and k-meshes, with no correction. The electrons' responses are plain r²SCAN's. The spectrum is of independent electrons on a finer mesh, with the empty bands raised by HSE06's shift. Tauc's line is fitted where α is 30,000 to 200,000 per cm, and no gap is given where it ends well below the cells' lowest transitions. The index is at 633 nm, from ε∞ in a finite field, with that spectrum's dispersion.", "check_against_measurements": {"summary": "Against measurements on dense films and bulk glasses of oxides and oxynitrides, this method's mean error, and its root-mean-square error in a change, were: density 1% low and 5% (45 cases); Young's modulus 18% low and 21% (29 cases); index 1% high and 3% (34 cases); dielectric constant κ 3% low and 37% (76 cases); Tauc gap 13% low and 23% (31 cases, and 1 with no value). Over amorphous materials of all sorts, they were 1% high and 2% for 50 bond lengths, and 1% high and 13% for 53 coordination numbers. No formation energy or thermal conductivity was compared.", "properties": {"density": {"bar": "met", "least_change_taken_as_resolved": "12%"}, "Young's modulus": {"bar": "missed, with an error in a change of 21% (23% among films), against a bar of 11% and 64% for predicting no change", "least_change_taken_as_resolved": "26%"}, "refractive index": {"bar": "missed, with an error in a change of 4.1% among films, against a bar of 3.5% and 19% for predicting no change", "least_change_taken_as_resolved": "7%"}, "dielectric constant κ": {"bar": "missed, with an error in a change of 37% (45% among films), against a bar of 15% and 90% for predicting no change", "least_change_taken_as_resolved": "57%"}, "Tauc gap": {"bar": "missed, with an error in a change of 23%, against a bar of 9% and 39% for predicting no change", "least_change_taken_as_resolved": "26%"}, "mean bond length": {"bar": "missed, with an error in a change of 2.7% among films, against a bar of 2% and 22% for predicting no change", "least_change_taken_as_resolved": "4%"}, "mean coordination number": {"bar": "missed, with an error in a change of 13% (15% among films), against a bar of 10% and 69% for predicting no change", "least_change_taken_as_resolved": "17%"}}}, "atoms_in_the_cell": {"Al": 8, "Ge": 2, "O": 66, "Si": 25}, "density_g_per_cm3": 2.32, "youngs_modulus_gpa": 61.917, "mean_coordination": 4.057, "mean_bond_length_angstrom": 1.667, "formation_energy_ev_per_atom": -2.905, "bulk_modulus_gpa": 35.374, "shear_modulus_gpa": 25.622, "failures": [], "structure_from_the_learned_potential": {"cubic_cell_side_angstrom": 11.488, "positions_angstrom": {"Al": [[4.5, 3.827, 1.56], [2.776, 9.051, 2.541], [3.432, 7.847, 0.033], [9.001, 0.54, 2.552], [8.79, 7.099, 5.667], [4.075, 2.251, 11.064], [11.032, 3.334, 2.381], [10.915, 5.282, 5.584]], "Ge": [[3.964, 5.126, 7.703], [1.635, 10.661, 0.094]], "O": [[5.075, 0.797, 3.695], [1.886, 0.324, 1.373], [2.16, 11.149, 10.02], [1.194, 5.049, 11.426], [11.458, 10.322, 11.389], [6.682, 4.253, 5.085], [8.957, 10.831, 3.755], [7.005, 10.474, 11.118], [3.112, 9.377, 8.208], [10.579, 2.045, 8.048], [8.646, 8.453, 10.827], [1.243, 8.484, 3.094], [3.813, 1.423, 5.929], [9.549, 3.505, 10.044], [2.395, 7.793, 10.126], [1.048, 2.814, 1.782], [3.828, 10.01, 3.456], [10.768, 6.996, 0.266], [8.527, 8.259, 4.401], [3.659, 2.274, 1.364], [6.497, 10.001, 3.7], [8.888, 2.782, 5.252], [10.3, 6.7, 6.699], [10.245, 7.057, 9.243], [9.047, 5.4, 5.142], [1.628, 1.842, 7.371], [7.99, 3.386, 0.565], [11.26, 1.608, 5.588], [8.397, 4.002, 3.016], [0.817, 8.06, 7.965], [9.562, 0.245, 0.983], [8.659, 5.793, 10.993], [7.812, 10.139, 6.069], [10.239, 1.813, 3.071], [0.145, 6.56, 4.705], [10.393, 4.438, 1.01], [4.819, 3.92, 11.223], [2.966, 4.987, 9.722], [3.02, 6.649, 7.722], [0.514, 3.655, 9.407], [10.988, 3.874, 4.085], [3.735, 7.619, 1.898], [3.398, 5.069, 1.826], [7.473, 9.621, 8.684], [0.101, 4.03, 6.604], [5.277, 5.291, 8.89], [2.471, 2.609, 10.587], [3.711, 3.321, 7.805], [0.616, 5.99, 2.277], [11.013, 1.374, 10.58], [7.576, 1.518, 2.42], [5.214, 10.807, 1.431], [9.34, 10.885, 9.994], [2.614, 6.468, 3.931], [2.544, 1.586, 3.598], [7.74, 7.625, 6.941], [4.331, 3.351, 4.236], [4.518, 5.27, 6.083], [9.817, 9.087, 7.57], [5.272, 1.068, 10.897], [4.542, 10.172, 10.294], [6.008, 3.65, 2.236], [5.108, 5.852, 3.642], [3.789, 0.578, 8.339], [4.629, 6.622, 11.14], [2.593, 9.342, 0.758]], "Si": [[7.446, 3.049, 2.061], [2.217, 1.757, 2.025], [10.325, 11.475, 11.128], [10.721, 7.763, 7.859], [5.157, 4.659, 4.761], [8.164, 9.137, 7.298], [10.326, 2.424, 4.599], [3.762, 6.251, 2.829], [3.24, 1.816, 7.384], [8.113, 9.847, 10.144], [0.066, 5.722, 0.828], [7.961, 9.785, 4.456], [9.545, 7.137, 10.669], [1.783, 4.024, 10.308], [5.206, 10.763, 3.09], [2.352, 7.919, 8.515], [4.504, 5.278, 10.312], [10.781, 2.586, 9.538], [5.521, 11.032, 11.343], [0.204, 2.454, 6.929], [1.101, 6.948, 3.54], [3.971, 1.756, 4.372], [8.194, 4.119, 4.621], [9.076, 4.286, 11.349], [3.445, 10.672, 9.14]]}}, "structure_relaxed_by_dft": {"cubic_cell_side_angstrom": 11.49, "positions_angstrom": {"Al": [[4.498, 3.828, 1.558], [2.777, 9.055, 2.546], [3.414, 7.831, 0.052], [9.017, 0.545, 2.547], [8.805, 7.1, 5.666], [4.073, 2.254, 11.063], [11.04, 3.35, 2.383], [10.906, 5.28, 5.582]], "Ge": [[3.952, 5.122, 7.721], [1.642, 10.66, 0.097]], "O": [[5.078, 0.802, 3.689], [1.893, 0.316, 1.383], [2.179, 11.162, 10.034], [1.195, 5.054, 11.417], [11.464, 10.319, 11.387], [6.672, 4.245, 5.091], [8.975, 10.834, 3.75], [7.021, 10.495, 11.116], [3.107, 9.376, 8.226], [10.585, 2.039, 8.044], [8.653, 8.466, 10.826], [1.246, 8.477, 3.085], [3.814, 1.427, 5.928], [9.56, 3.5, 10.051], [2.384, 7.788, 10.144], [1.044, 2.813, 1.778], [3.839, 10.009, 3.455], [10.769, 7.0, 0.263], [8.532, 8.259, 4.397], [3.651, 2.28, 1.359], [6.508, 10.011, 3.696], [8.888, 2.784, 5.252], [10.301, 6.693, 6.702], [10.232, 7.046, 9.243], [9.04, 5.399, 5.149], [1.636, 1.852, 7.374], [7.995, 3.385, 0.567], [11.271, 1.615, 5.578], [8.389, 4.008, 3.021], [0.811, 8.052, 7.98], [9.576, 0.251, 0.978], [8.657, 5.795, 10.996], [7.822, 10.146, 6.063], [10.238, 1.829, 3.065], [0.102, 6.565, 4.685], [10.399, 4.436, 1.004], [4.81, 3.924, 11.228], [2.972, 4.985, 9.711], [3.018, 6.654, 7.734], [0.517, 3.661, 9.396], [10.984, 3.888, 4.086], [3.714, 7.607, 1.914], [3.385, 5.056, 1.844], [7.479, 9.628, 8.68], [0.102, 4.032, 6.598], [5.282, 5.302, 8.892], [2.471, 2.607, 10.58], [3.726, 3.313, 7.824], [0.623, 5.982, 2.269], [11.037, 1.373, 10.578], [7.588, 1.516, 2.423], [5.224, 10.805, 1.429], [9.352, 10.895, 9.987], [2.589, 6.444, 3.948], [2.542, 1.589, 3.601], [7.741, 7.63, 6.927], [4.327, 3.352, 4.229], [4.501, 5.26, 6.095], [9.817, 9.08, 7.57], [5.275, 1.078, 10.912], [4.558, 10.186, 10.291], [6.005, 3.644, 2.231], [5.098, 5.857, 3.657], [3.791, 0.576, 8.336], [4.621, 6.624, 11.157], [2.604, 9.341, 0.763]], "Si": [[7.445, 3.047, 2.061], [2.216, 1.759, 2.025], [10.338, 11.48, 11.122], [10.721, 7.754, 7.866], [5.145, 4.657, 4.772], [8.167, 9.142, 7.294], [10.329, 2.43, 4.598], [3.743, 6.24, 2.848], [3.25, 1.816, 7.388], [8.122, 9.859, 10.14], [0.067, 5.727, 0.819], [7.97, 9.792, 4.449], [9.541, 7.141, 10.675], [1.784, 4.025, 10.302], [5.212, 10.769, 3.086], [2.348, 7.921, 8.531], [4.511, 5.284, 10.317], [10.791, 2.584, 9.535], [5.532, 11.04, 11.344], [0.211, 2.453, 6.926], [1.085, 6.946, 3.537], [3.97, 1.757, 4.371], [8.185, 4.121, 4.628], [9.079, 4.286, 11.35], [3.456, 10.676, 9.142]]}}, "run_times": ["melt and quench on the learned potential PET-MAD-S 1.6 (with VASP's single points, to correct its pressure), 6 runs (98 to 101 atoms): 7,465 to 9,747 s each on 4 vCPUs (AMD EPYC).", "r²SCAN+rVV10 relaxation in VASP, 6 runs (98 to 101 atoms): 456 to 2,684 s each on 16 vCPUs (AMD EPYC, Intel Xeon).", "r²SCAN response to a field in VASP, 4 runs (98 to 101 atoms): 985 to 1,857 s each on 16 vCPUs (AMD EPYC, Intel Xeon).", "r²SCAN response to a field in VASP (again, by damped steps, as the Born charges had missed their sum rule), 3 runs (98 to 101 atoms): 1,079 to 2,150 s each on 16 vCPUs (AMD EPYC, Intel Xeon).", "r²SCAN+rVV10 force constants in VASP, 4 runs (98 to 101 atoms): 909 to 1,466 s each on 16 vCPUs (AMD EPYC).", "r²SCAN+rVV10 elastic constants in VASP, 6 runs (98 to 101 atoms): 1,440 to 21,163 s each on 16 vCPUs (AMD EPYC, Intel Xeon).", "HSE06 levels in VASP, 4 runs (98 to 101 atoms): 104 to 380 s each on 16 vCPUs (AMD EPYC, Intel Xeon).", "r²SCAN optical spectrum in VASP, 4 runs (98 to 101 atoms): 369 to 807 s each on 16 vCPUs (AMD EPYC, Intel Xeon)."]}